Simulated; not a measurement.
{"pair": "Tc–Pd", "atomic_numbers": [43, 46], "series": ["Short-range repulsion between Tc and another atom", "Short-range repulsion between Pd and another atom"], "about": "The energy of two neutral atoms as they're pushed together, over that of the separate atoms in the same method. It sets how an ion scatters and slows in plasma etching, sputtering and implantation. Each value is that of the lowest electronic state found with the nuclei at rest. A real collision can be too fast to stay in that state, and can eject electrons, and in a solid the neighbours change the last few eV.", "method": "All-electron calculations in PySCF, spin-unrestricted, with scalar relativity (spin-free X2C), Gaussian nuclei, density fitting and no spin–orbit coupling. The basis is Dyall's uncontracted all-electron triple-zeta one, to which we added even-tempered diffuse functions, and d and f functions in its gaps. It has no counterpoise correction. Of the functionals, r²SCAN is the main one, and only ωB97M-V has a term for dispersion.", "search": "At each distance r²SCAN searched the spins and the numbers of filled σ, π, δ and φ orbitals, in the like double-zeta basis, with real orbitals and the symmetry C2v. It moved one electron at a time, tried the neighbouring distances' configurations and orbitals, and tried opposite spins on the two atoms. The other methods ranked up to twelve of its configurations within 2 eV of its lowest, in that basis. Its own lowest few and each of theirs were then run in the triple-zeta basis, where each method gives its lowest. They all start from r²SCAN's orbitals, so they can miss a state that it puts higher or lacks, as where Hartree–Fock would part the two spins further, or slide into another of the same symmetry. No solution's stability was tested, so one may be a saddle point, and too high. For each free atom, up to eight within 2 eV were run in every method. A d-block atom was also run from every high-spin filling of its s and d orbitals, and of their hybrids. Under about 100 eV, Hartree–Fock then made a like search of its own for the pair, and gives the lower of its two results. MP2 and CCSD(T) weren't run on that search's states. Since r²SCAN doesn't keep Tc's d⁵s², every method, with MP2 and CCSD(T), was also run under about 15 eV from the free atoms' Hartree–Fock orbitals, with Tc in that state and any spins opposed, and gives its lowest result.", "correlated_methods": "CCSD(T) is unrestricted MP2 in the triple-zeta basis, plus the difference between CCSD(T) and MP2 in the double-zeta one, without its highest empty orbitals. For the pair it's the lowest over the configurations that are lowest in r²SCAN, ωB97M-V or MP2. A run with an amplitude over 0.6 has broken down, and isn't counted, for the pair or for an atom. CCSD(T) also needs the same Hartree–Fock determinant in both bases. So under 100 eV it isn't given where a jump in the difference between their MP2 correlation energies suggests otherwise, as at about 0.2% of points. MP2 and CCSD(T) correlate the outer 33 of the 89 electrons, and are given only at distances where a gap still lies between those and the rest. In MP2 tests of four heavy pairs that freeze shallow shells, that raised the repulsion by up to 4% at 20 to 110 eV, and by up to 16% at a few eV.", "formulas": "ZBL, Kr–C and Molière aren't calculations of this pair. They're the general screened Coulomb formulas that simulators of sputtering and implantation use, with the last two on Firsov's screening length, as in SDTrimSP's manual (Mutzke et al., report IPP 2019-02).", "numerical_checks": "A sample of 89 pairs was searched again, about twice as widely. Atoms with open d shells are the hardest to search, and there is one such atom in 39 of those pairs, and two in 14. Of the sample's 1845 distances, the second search was over 0.05 eV lower at 5 (at worst by 0.08 eV, for Mg–La at 2.2 Å, or 4% of its energy of 2.11 eV), and the first at 4 (at worst by 0.12 eV, for Br–Zr at 2 Å, or 7.1% of its energy of -1.67 eV). At 24 test geometries of 12 pairs, a much finer grid, exact integrals on the same density, and dropping fewer nearly dependent functions each moved r²SCAN's repulsion by at most 0.004 eV, and at most 0.7%.", "lab_check": "This sort of pair hasn't been checked against measurements, which we have only for pairs of noble gases. Pairs of noble gases missed our check against 26 curves of 14 pairs, which were fitted to the scattering of fast beams between 1954 and 1974, and mostly come from one review (Leonas, Sov. Phys. Usp. 15, 266 (1973)). At the middles of those curves, from 0.4 to 78 eV, r²SCAN's closest approach is off by a mean 5.4% (the mark was 5%, the signed mean is +3.7% and the worst 13%), CCSD(T)'s by 5.4% and the ZBL formula's by 9.7%. In its changes between pairs, of a mean 0.61 Å, r²SCAN is off by 21% (the mark was a third), with the right sign in 219 of the 222 over 0.1 Å.", "doubts": ["Some of these results are doubtful; see the notes after them."], "free_atoms_in_r²SCAN": {"Tc": {"spin": 5, "highest_filled_level_eV": -3.62}, "Pd": {"spin": 0, "highest_filled_level_eV": -4.03, "spin_in_other_methods": {"Hartree–Fock": 2}}}, "energies_eV": [{"distance_Å": 0.3, "r²SCAN": 11558.3, "LDA": 11530.6, "PBE0": 11551.5, "ωB97M-V": 11558.3, "Hartree–Fock": 11571.7, "ZBL": 11872.7, "Kr–C": 11232.0, "Molière": 11971.9}, {"distance_Å": 0.35, "r²SCAN": 7949.4, "LDA": 7925.7, "PBE0": 7944.9, "ωB97M-V": 7950.2, "Hartree–Fock": 7967.8, "ZBL": 7938.9, "Kr–C": 7495.2, "Molière": 8363.4}, {"distance_Å": 0.4, "r²SCAN": 5471.0, "LDA": 5451.8, "PBE0": 5466.8, "ωB97M-V": 5470.7, "Hartree–Fock": 5483.2, "MP2": 5478.0, "CCSD(T)": 5478.8, "ZBL": 5495.3, "Kr–C": 5165.4, "Molière": 6023.8}, {"distance_Å": 0.45, "r²SCAN": 3876.1, "LDA": 3861.0, "PBE0": 3873.4, "ωB97M-V": 3876.5, "Hartree–Fock": 3886.3, "MP2": 3881.8, "CCSD(T)": 3881.8, "ZBL": 3910.4, "Kr–C": 3653.6, "Molière": 4433.9}, {"distance_Å": 0.5, "r²SCAN": 2841.2, "LDA": 2829.3, "PBE0": 2839.3, "ωB97M-V": 2842.1, "Hartree–Fock": 2849.0, "MP2": 2845.4, "CCSD(T)": 2845.8, "ZBL": 2845.8, "Kr–C": 2640.7, "Molière": 3316.2}, {"distance_Å": 0.6, "r²SCAN": 1623.5, "LDA": 1614.5, "PBE0": 1622.3, "ωB97M-V": 1624.6, "Hartree–Fock": 1630.7, "MP2": 1626.7, "CCSD(T)": 1627.4, "ZBL": 1588.3, "Kr–C": 1452.7, "Molière": 1918.7}, {"distance_Å": 0.7, "r²SCAN": 950.8, "LDA": 943.6, "PBE0": 949.8, "ωB97M-V": 951.8, "Hartree–Fock": 956.4, "MP2": 953.2, "CCSD(T)": 953.8, "ZBL": 934.3, "Kr–C": 842.7, "Molière": 1145.4}, {"distance_Å": 0.8, "r²SCAN": 549.9, "LDA": 544.7, "PBE0": 549.1, "ωB97M-V": 550.8, "Hartree–Fock": 553.8, "MP2": 551.1, "CCSD(T)": 551.7, "ZBL": 571.4, "Kr–C": 508.1, "Molière": 698.7}, {"distance_Å": 0.9, "r²SCAN": 322.8, "LDA": 319.0, "PBE0": 322.4, "ωB97M-V": 323.7, "Hartree–Fock": 326.4, "MP2": 323.8, "CCSD(T)": 324.2, "ZBL": 360.4, "Kr–C": 315.2, "Molière": 433.2}, {"distance_Å": 1.0, "r²SCAN": 194.3, "LDA": 191.1, "PBE0": 194.1, "ωB97M-V": 195.2, "Hartree–Fock": 197.6, "MP2": 194.7, "CCSD(T)": 195.4, "ZBL": 233.2, "Kr–C": 199.7, "Molière": 271.9}, {"distance_Å": 1.1, "r²SCAN": 118.7, "LDA": 115.8, "PBE0": 118.5, "ωB97M-V": 119.4, "Hartree–Fock": 122.6, "MP2": 118.5, "CCSD(T)": 119.4, "ZBL": 154.3, "Kr–C": 128.6, "Molière": 172.4}, {"distance_Å": 1.2, "r²SCAN": 72.75, "LDA": 69.96, "PBE0": 72.62, "ωB97M-V": 73.38, "Hartree–Fock": 76.92, "MP2": 72.16, "CCSD(T)": 73.21, "ZBL": 104.1, "Kr–C": 83.77, "Molière": 110.3}, {"distance_Å": 1.3, "r²SCAN": 44.51, "LDA": 41.75, "PBE0": 44.48, "ωB97M-V": 45.14, "Hartree–Fock": 49.12, "MP2": 43.58, "CCSD(T)": 44.83, "ZBL": 71.51, "Kr–C": 55.12, "Molière": 71.0}, {"distance_Å": 1.4, "r²SCAN": 27.14, "LDA": 24.42, "PBE0": 27.23, "ωB97M-V": 27.82, "Hartree–Fock": 32.21, "MP2": 25.92, "CCSD(T)": 27.36, "ZBL": 49.94, "Kr–C": 36.54, "Molière": 45.99}, {"distance_Å": 1.5, "r²SCAN": 16.53, "LDA": 13.86, "PBE0": 16.75, "ωB97M-V": 17.31, "Hartree–Fock": 22.02, "MP2": 15.1, "CCSD(T)": 16.68, "ZBL": 35.4, "Kr–C": 24.38, "Molière": 29.94}, {"distance_Å": 1.6, "r²SCAN": 9.63, "LDA": 7.293, "PBE0": 10.17, "ωB97M-V": 10.8, "Hartree–Fock": 15.12, "MP2": 8.612, "CCSD(T)": 10.18, "ZBL": 25.43, "Kr–C": 16.35, "Molière": 19.58}, {"distance_Å": 1.8, "r²SCAN": 1.684, "LDA": 0.211, "PBE0": 2.46, "ωB97M-V": 3.375, "Hartree–Fock": 6.221, "MP2": 2.398, "CCSD(T)": 2.646, "ZBL": 13.61, "Kr–C": 7.442, "Molière": 8.469}, {"distance_Å": 2.0, "r²SCAN": -1.606, "LDA": -2.826, "PBE0": -0.93, "ωB97M-V": -0.118, "Hartree–Fock": 2.111, "MP2": -0.799, "CCSD(T)": -0.735, "ZBL": 7.572, "Kr–C": 3.434, "Molière": 3.709}, {"distance_Å": 2.2, "r²SCAN": -2.701, "LDA": -3.7, "PBE0": -2.086, "ωB97M-V": -1.36, "Hartree–Fock": 0.367, "MP2": -1.824, "CCSD(T)": -1.873, "ZBL": 4.344, "Kr–C": 1.601, "Molière": 1.641}], "closest_approach": {"about": "The turning point of a head-on collision with that energy in the centre-of-mass frame, by interpolating each method's energies.", "values": [{"energy_eV": 1, "distance_Å": {"r²SCAN": 1.829, "LDA": 1.767, "PBE0": 1.865, "ωB97M-V": 1.913, "Hartree–Fock": 2.097, "MP2": 1.867, "CCSD(T)": 1.874, "ZBL": 2.768, "Kr–C": 2.324, "Molière": 2.322}, "formulas'_errors_in_%_of_r²SCAN's_distance": {"ZBL": 51.3, "Kr–C": 27.1, "Molière": 27.0}, "of_the_methods_but_Hartree–Fock": {"spread_in_%_of_r²SCAN's_distance": 8.0, "against_ZBL": "all stop the atoms closer together"}}, {"energy_eV": 3, "distance_Å": {"r²SCAN": 1.752, "LDA": 1.7, "PBE0": 1.779, "ωB97M-V": 1.815, "Hartree–Fock": 1.943, "MP2": 1.773, "CCSD(T)": 1.786, "ZBL": 2.338, "Kr–C": 2.035, "Molière": 2.052}, "formulas'_errors_in_%_of_r²SCAN's_distance": {"ZBL": 33.5, "Kr–C": 16.2, "Molière": 17.1}, "of_the_methods_but_Hartree–Fock": {"spread_in_%_of_r²SCAN's_distance": 6.6, "against_ZBL": "all stop the atoms closer together"}}, {"energy_eV": 10, "distance_Å": {"r²SCAN": 1.594, "LDA": 1.553, "PBE0": 1.603, "ωB97M-V": 1.615, "Hartree–Fock": 1.697, "MP2": 1.573, "CCSD(T)": 1.603, "ZBL": 1.904, "Kr–C": 1.724, "Molière": 1.76}, "formulas'_errors_in_%_of_r²SCAN's_distance": {"ZBL": 19.5, "Kr–C": 8.2, "Molière": 10.4}, "of_the_methods_but_Hartree–Fock": {"spread_in_%_of_r²SCAN's_distance": 3.9, "against_ZBL": "all stop the atoms closer together"}}, {"energy_eV": 30, "distance_Å": {"r²SCAN": 1.38, "LDA": 1.362, "PBE0": 1.38, "ωB97M-V": 1.384, "Hartree–Fock": 1.418, "MP2": 1.372, "CCSD(T)": 1.381, "ZBL": 1.55, "Kr–C": 1.449, "Molière": 1.5}, "formulas'_errors_in_%_of_r²SCAN's_distance": {"ZBL": 12.3, "Kr–C": 5.0, "Molière": 8.7}, "of_the_methods_but_Hartree–Fock": {"spread_in_%_of_r²SCAN's_distance": 1.6, "against_ZBL": "all stop the atoms closer together"}}, {"energy_eV": 100, "distance_Å": {"r²SCAN": 1.135, "LDA": 1.129, "PBE0": 1.135, "ωB97M-V": 1.136, "Hartree–Fock": 1.143, "MP2": 1.134, "CCSD(T)": 1.136, "ZBL": 1.21, "Kr–C": 1.158, "Molière": 1.222}, "formulas'_errors_in_%_of_r²SCAN's_distance": {"ZBL": 6.6, "Kr–C": 2.1, "Molière": 7.7}, "of_the_methods_but_Hartree–Fock": {"spread_in_%_of_r²SCAN's_distance": 0.6, "against_ZBL": "all stop the atoms closer together"}}, {"energy_eV": 300, "distance_Å": {"r²SCAN": 0.914, "LDA": 0.912, "PBE0": 0.914, "ωB97M-V": 0.915, "Hartree–Fock": 0.916, "MP2": 0.915, "CCSD(T)": 0.915, "ZBL": 0.941, "Kr–C": 0.911, "Molière": 0.979}, "formulas'_errors_in_%_of_r²SCAN's_distance": {"ZBL": 3.0, "Kr–C": -0.4, "Molière": 7.1}, "of_the_methods_but_Hartree–Fock": {"spread_in_%_of_r²SCAN's_distance": 0.4, "against_ZBL": "all stop the atoms closer together"}}, {"energy_eV": 1000, "distance_Å": {"r²SCAN": 0.691, "LDA": 0.689, "PBE0": 0.69, "ωB97M-V": 0.691, "Hartree–Fock": 0.692, "MP2": 0.691, "CCSD(T)": 0.691, "ZBL": 0.687, "Kr–C": 0.668, "Molière": 0.727}, "formulas'_errors_in_%_of_r²SCAN's_distance": {"ZBL": -0.6, "Kr–C": -3.3, "Molière": 5.3}, "of_the_methods_but_Hartree–Fock": {"spread_in_%_of_r²SCAN's_distance": 0.3, "against_ZBL": "all stop the atoms farther apart"}}, {"energy_eV": 3000, "distance_Å": {"r²SCAN": 0.491, "LDA": 0.4903, "PBE0": 0.4909, "ωB97M-V": 0.491, "Hartree–Fock": 0.4914, "MP2": 0.4912, "CCSD(T)": 0.4912, "ZBL": 0.4915, "Kr–C": 0.48, "Molière": 0.518}, "formulas'_errors_in_%_of_r²SCAN's_distance": {"ZBL": 0.1, "Kr–C": -2.2, "Molière": 5.5}, "of_the_methods_but_Hartree–Fock": {"spread_in_%_of_r²SCAN's_distance": 0.2, "against_ZBL": "all stop the atoms closer together"}}]}, "momentum_transfer_cross_section": {"about": "The classical scattering integral of 1 − cos θ over the impact area, at that energy in the centre-of-mass frame, by our own quadrature. A calculated curve counts only where it's positive, so the pair's attraction is left out. The nuclear stopping is the energy that the moving atom loses to one at rest, integrated over the impact area, and so is that area times half its loss in a head-on collision. It's for the elements' mean masses, and leaves out electronic stopping.", "values": [{"energy_eV": 100, "area_Å²": {"r²SCAN": 4.59, "LDA": 4.53, "PBE0": 4.58, "ωB97M-V": 4.59, "Hartree–Fock": 4.68, "MP2": 4.56, "CCSD(T)": 4.59, "ZBL": 5.33, "Kr–C": 4.83, "Molière": 5.3}, "formulas'_errors_in_%_of_r²SCAN's_area": {"ZBL": 16.1, "Kr–C": 5.1, "Molière": 15.4}, "nuclear_stopping": {"Tc on Pd": {"energy_in_the_laboratory_eV": 192, "eV_Å²": {"r²SCAN": 440.0, "ZBL": 511.0}}, "Pd on Tc": {"energy_in_the_laboratory_eV": 209, "eV_Å²": {"r²SCAN": 479.0, "ZBL": 555.0}}}}, {"energy_eV": 300, "area_Å²": {"r²SCAN": 3.05, "LDA": 3.03, "PBE0": 3.04, "ωB97M-V": 3.05, "Hartree–Fock": 3.06, "MP2": 3.05, "CCSD(T)": 3.05, "ZBL": 3.3, "Kr–C": 3.07, "Molière": 3.5}, "formulas'_errors_in_%_of_r²SCAN's_area": {"ZBL": 8.1, "Kr–C": 0.8, "Molière": 14.8}, "nuclear_stopping": {"Tc on Pd": {"energy_in_the_laboratory_eV": 576, "eV_Å²": {"r²SCAN": 877.0, "ZBL": 948.0}}, "Pd on Tc": {"energy_in_the_laboratory_eV": 626, "eV_Å²": {"r²SCAN": 953.0, "ZBL": 1030.0}}}}, {"energy_eV": 1000, "area_Å²": {"r²SCAN": 1.8, "LDA": 1.79, "PBE0": 1.8, "ωB97M-V": 1.8, "Hartree–Fock": 1.8, "MP2": 1.8, "CCSD(T)": 1.8, "ZBL": 1.81, "Kr–C": 1.71, "Molière": 2.02}, "formulas'_errors_in_%_of_r²SCAN's_area": {"ZBL": 0.8, "Kr–C": -4.8, "Molière": 12.2}, "nuclear_stopping": {"Tc on Pd": {"energy_in_the_laboratory_eV": 1920, "eV_Å²": {"r²SCAN": 1720.0, "ZBL": 1740.0}}, "Pd on Tc": {"energy_in_the_laboratory_eV": 2087, "eV_Å²": {"r²SCAN": 1870.0, "ZBL": 1890.0}}}}, {"energy_eV": 3000, "area_Å²": {"r²SCAN": 0.981, "LDA": 0.978, "PBE0": 0.98, "ωB97M-V": 0.981, "Hartree–Fock": 0.982, "MP2": 0.982, "CCSD(T)": 0.982, "ZBL": 0.968, "Kr–C": 0.921, "Molière": 1.09}, "formulas'_errors_in_%_of_r²SCAN's_area": {"ZBL": -1.3, "Kr–C": -6.1, "Molière": 10.9}, "nuclear_stopping": {"Tc on Pd": {"energy_in_the_laboratory_eV": 5760, "eV_Å²": {"r²SCAN": 2820.0, "ZBL": 2780.0}}, "Pd on Tc": {"energy_in_the_laboratory_eV": 6261, "eV_Å²": {"r²SCAN": 3070.0, "ZBL": 3030.0}}}}]}, "electronic_states": {"about": "In r²SCAN. The screening is the energy as a share of the bare nuclei's repulsion. The spin is the excess of electrons with one spin over those with the other, or 2S. Where S² is well over S(S + 1), the determinant mixes several spin states, and its spin needn't be the true ground state's. Other methods' spins are given where their lowest configuration's differs. A dipole is positive if the second atom's end is. The next configuration's energy is over the lowest's, and is given only where one that was run lies within 1 eV. It has to differ in its numbers of σ, π, δ or φ electrons, or of doubly filled orbitals.", "values": [{"distance_Å": 0.3, "screening": 0.122, "electrons": "32 σ, 40 π, 13 δ, 4 φ", "spin": 1, "S²": 0.75, "highest_filled_level_eV": -3.77, "dipole_D": -0.22, "next_configuration_eV": 0.16, "starts_tried": 21}, {"distance_Å": 0.35, "screening": 0.0977, "electrons": "35 σ, 38 π, 12 δ, 4 φ", "spin": 3, "S²": 3.76, "highest_filled_level_eV": -4.86, "dipole_D": -1.98, "next_configuration_eV": 0.06, "starts_tried": 25}, {"distance_Å": 0.4, "screening": 0.0768, "electrons": "36 σ, 37 π, 12 δ, 4 φ", "spin": 1, "S²": 0.79, "highest_filled_level_eV": -4.15, "dipole_D": -1.21, "next_configuration_eV": 0.48, "starts_tried": 21}, {"distance_Å": 0.45, "screening": 0.0612, "electrons": "36 σ, 37 π, 13 δ, 3 φ", "spin": 3, "S²": 3.9, "highest_filled_level_eV": -3.96, "dipole_D": -1.33, "spin_in_other_methods": {"Hartree–Fock": 5}, "next_configuration_eV": 0.04, "starts_tried": 32}, {"distance_Å": 0.5, "screening": 0.0499, "electrons": "36 σ, 38 π, 14 δ, 1 φ", "spin": 5, "S²": 8.8, "highest_filled_level_eV": -4.95, "dipole_D": -2.21, "next_configuration_eV": 0.6, "starts_tried": 25}, {"distance_Å": 0.6, "screening": 0.0342, "electrons": "36 σ, 38 π, 15 δ", "spin": 3, "S²": 4.17, "highest_filled_level_eV": -4.51, "dipole_D": -2.07, "spin_in_other_methods": {"Hartree–Fock": 5}, "next_configuration_eV": 0.14, "starts_tried": 30}, {"distance_Å": 0.7, "screening": 0.0234, "electrons": "36 σ, 38 π, 15 δ", "spin": 3, "S²": 3.84, "highest_filled_level_eV": -3.64, "dipole_D": -2.79, "spin_in_other_methods": {"Hartree–Fock": 5, "MP2": 5, "CCSD(T)": 5}, "next_configuration_eV": 0.32, "starts_tried": 29}, {"distance_Å": 0.8, "screening": 0.0154, "electrons": "36 σ, 38 π, 15 δ", "spin": 3, "S²": 3.8, "highest_filled_level_eV": -3.45, "dipole_D": -2.71, "spin_in_other_methods": {"ωB97M-V": 5, "Hartree–Fock": 5, "MP2": 5, "CCSD(T)": 5}, "next_configuration_eV": 0.14, "starts_tried": 20}, {"distance_Å": 0.9, "screening": 0.0102, "electrons": "36 σ, 38 π, 15 δ", "spin": 3, "S²": 3.8, "highest_filled_level_eV": -4.13, "dipole_D": -2.93, "next_configuration_eV": 0.54, "starts_tried": 27}, {"distance_Å": 1.0, "screening": 0.00682, "electrons": "36 σ, 38 π, 15 δ", "spin": 3, "S²": 3.79, "highest_filled_level_eV": -4.26, "dipole_D": -3.08, "spin_in_other_methods": {"LDA": 1, "ωB97M-V": 1, "MP2": 1}, "next_configuration_eV": 0.04, "starts_tried": 22}, {"distance_Å": 1.1, "screening": 0.00458, "electrons": "37 σ, 36 π, 16 δ", "spin": 1, "S²": 0.75, "highest_filled_level_eV": -3.57, "dipole_D": 0.12, "next_configuration_eV": 0.01, "starts_tried": 17}, {"distance_Å": 1.2, "screening": 0.00307, "electrons": "37 σ, 36 π, 16 δ", "spin": 1, "S²": 0.75, "highest_filled_level_eV": -3.65, "dipole_D": 0.0, "next_configuration_eV": 0.25, "starts_tried": 15}, {"distance_Å": 1.3, "screening": 0.00203, "electrons": "37 σ, 36 π, 16 δ", "spin": 1, "S²": 0.76, "highest_filled_level_eV": -3.73, "dipole_D": -0.05, "next_configuration_eV": 0.43, "starts_tried": 14}, {"distance_Å": 1.4, "screening": 0.00133, "electrons": "37 σ, 36 π, 16 δ", "spin": 1, "S²": 0.76, "highest_filled_level_eV": -3.79, "dipole_D": -0.06, "next_configuration_eV": 0.43, "starts_tried": 16}, {"distance_Å": 1.5, "screening": 0.000871, "electrons": "37 σ, 36 π, 16 δ", "spin": 1, "S²": 0.76, "highest_filled_level_eV": -3.85, "dipole_D": -0.1, "next_configuration_eV": 0.12, "starts_tried": 18}, {"distance_Å": 1.6, "screening": 0.000541, "electrons": "36 σ, 38 π, 15 δ", "spin": 3, "S²": 3.77, "highest_filled_level_eV": -3.57, "dipole_D": -1.49, "spin_in_other_methods": {"LDA": 1, "PBE0": 1, "ωB97M-V": 1, "MP2": 1, "CCSD(T)": 1}, "next_configuration_eV": 0.15, "starts_tried": 26}, {"distance_Å": 1.8, "screening": 0.000106, "electrons": "37 σ, 38 π, 14 δ", "spin": 5, "S²": 8.79, "highest_filled_level_eV": -4.28, "dipole_D": -1.1, "next_configuration_eV": 0.42, "starts_tried": 18}, {"distance_Å": 2.0, "screening": -0.000113, "electrons": "37 σ, 38 π, 14 δ", "spin": 5, "S²": 8.84, "highest_filled_level_eV": -4.5, "dipole_D": -0.99, "starts_tried": 16}, {"distance_Å": 2.2, "screening": -0.000209, "electrons": "37 σ, 38 π, 14 δ", "spin": 5, "S²": 8.9, "highest_filled_level_eV": -4.73, "dipole_D": -1.02, "starts_tried": 16}]}, "convergence_with_the_basis": [{"distance_Å": 0.5, "r²SCAN_eV": {"double_zeta": 2860.9, "triple_zeta": 2841.2, "quadruple_zeta": 2832.3}, "triple_over_quadruple_in_%": 0.3}, {"distance_Å": 0.9, "r²SCAN_eV": {"double_zeta": 326.1, "triple_zeta": 322.8, "quadruple_zeta": 320.7}, "triple_over_quadruple_in_%": 0.6}, {"distance_Å": 1.4, "r²SCAN_eV": {"double_zeta": 28.01, "triple_zeta": 27.14, "quadruple_zeta": 26.96}, "triple_over_quadruple_in_%": 0.7}, {"distance_Å": 1.8, "r²SCAN_eV": {"double_zeta": 1.793, "triple_zeta": 1.684, "quadruple_zeta": 1.671}, "triple_over_quadruple_in_%": 0.8}], "against_VASP": {"about": "How close VASP's PAW files can come. These are other runs than those above: r²SCAN without spin and with Fermi smearing of 0.3 eV, for the pair and its atoms, so that both codes treat spin and occupations alike. The values are free energies. VASP had its PBE-made files, a cubic box of 11 Å and the stated cutoff. Its error is against PySCF with all electrons, and includes those of its frozen cores, its overlapping spheres, its cutoff and its box, and that of PySCF's basis. The box's reached 3.5% in tests with Cs, at 3 eV. VASP's error is given as a percentage only where the all-electron repulsion is over 3 eV. A null is a run that didn't converge or finish, as VASP's may not where its spheres overlap far.", "values": [{"distance_Å": 1.0, "all_electrons_eV": 191.5, "VASP_eV": {"Tc and Pd at 400 eV": 18.62, "Tc_pv and Pd_pv at 400 eV": 189.8, "Tc_sv_GW and Pd_sv_GW at 900 eV": 221.7}, "error_in_%": {"Tc and Pd at 400 eV": -90.3, "Tc_pv and Pd_pv at 400 eV": -0.9, "Tc_sv_GW and Pd_sv_GW at 900 eV": 15.8}}, {"distance_Å": 1.1, "all_electrons_eV": 115.9, "VASP_eV": {"Tc and Pd at 400 eV": 7.575, "Tc_pv and Pd_pv at 400 eV": 112.4, "Tc_sv_GW and Pd_sv_GW at 900 eV": 129.1}, "error_in_%": {"Tc and Pd at 400 eV": -93.5, "Tc_pv and Pd_pv at 400 eV": -3.0, "Tc_sv_GW and Pd_sv_GW at 900 eV": 11.4}}, {"distance_Å": 1.2, "all_electrons_eV": 70.08, "VASP_eV": {"Tc and Pd at 400 eV": 3.174, "Tc_pv and Pd_pv at 400 eV": 66.47, "Tc_sv_GW and Pd_sv_GW at 900 eV": 75.82}, "error_in_%": {"Tc and Pd at 400 eV": -95.5, "Tc_pv and Pd_pv at 400 eV": -5.1, "Tc_sv_GW and Pd_sv_GW at 900 eV": 8.2}}, {"distance_Å": 1.3, "all_electrons_eV": 41.91, "VASP_eV": {"Tc and Pd at 400 eV": 1.873, "Tc_pv and Pd_pv at 400 eV": 39.51, "Tc_sv_GW and Pd_sv_GW at 900 eV": 44.58}, "error_in_%": {"Tc and Pd at 400 eV": -95.5, "Tc_pv and Pd_pv at 400 eV": -5.7, "Tc_sv_GW and Pd_sv_GW at 900 eV": 6.4}}, {"distance_Å": 1.4, "all_electrons_eV": 24.51, "VASP_eV": {"Tc and Pd at 400 eV": 1.624, "Tc_pv and Pd_pv at 400 eV": 23.56, "Tc_sv_GW and Pd_sv_GW at 900 eV": 25.68}, "error_in_%": {"Tc and Pd at 400 eV": -93.4, "Tc_pv and Pd_pv at 400 eV": -3.9, "Tc_sv_GW and Pd_sv_GW at 900 eV": 4.8}}, {"distance_Å": 1.5, "all_electrons_eV": 13.72, "VASP_eV": {"Tc and Pd at 400 eV": 1.39, "Tc_pv and Pd_pv at 400 eV": 13.81, "Tc_sv_GW and Pd_sv_GW at 900 eV": 14.17}, "error_in_%": {"Tc and Pd at 400 eV": -89.9, "Tc_pv and Pd_pv at 400 eV": 0.7, "Tc_sv_GW and Pd_sv_GW at 900 eV": 3.3}}, {"distance_Å": 1.6, "all_electrons_eV": 6.98, "VASP_eV": {"Tc and Pd at 400 eV": 0.722, "Tc_pv and Pd_pv at 400 eV": 7.51, "Tc_sv_GW and Pd_sv_GW at 900 eV": 7.136}, "error_in_%": {"Tc and Pd at 400 eV": -89.7, "Tc_pv and Pd_pv at 400 eV": 7.6, "Tc_sv_GW and Pd_sv_GW at 900 eV": 2.2}}, {"distance_Å": 1.8, "all_electrons_eV": 0.111, "VASP_eV": {"Tc and Pd at 400 eV": -1.412, "Tc_pv and Pd_pv at 400 eV": 0.452, "Tc_sv_GW and Pd_sv_GW at 900 eV": 0.14}}, {"distance_Å": 2.0, "all_electrons_eV": -2.432, "VASP_eV": {"Tc and Pd at 400 eV": -2.836, "Tc_pv and Pd_pv at 400 eV": -2.369, "Tc_sv_GW and Pd_sv_GW at 900 eV": -2.423}}, {"distance_Å": 2.2, "all_electrons_eV": -3.102, "VASP_eV": {"Tc and Pd at 400 eV": -3.234, "Tc_pv and Pd_pv at 400 eV": -3.111, "Tc_sv_GW and Pd_sv_GW at 900 eV": -3.096}}, {"distance_Å": 2.4, "all_electrons_eV": null, "VASP_eV": {"Tc and Pd at 400 eV": -3.052, "Tc_pv and Pd_pv at 400 eV": -3.0, "Tc_sv_GW and Pd_sv_GW at 900 eV": -2.978}}]}, "notes_on_the_results": {"doubts": ["r²SCAN's lowest free Tc atom has a hybrid of s and dz², where Hartree–Fock's and CCSD(T)'s is d⁵s². So their curves end in unlike atoms, and r²SCAN's last few eV are less sure, as are the formulas' errors against them.", "At 1.8, 2, 2.2 Å a coupled-cluster amplitude is over 0.25, so one determinant describes the pair poorly, and MP2 and CCSD(T) are less sure there.", "At 1.6 Å MP2 is over 1.5 eV and over 10% from CCSD(T), so its second order isn't enough there."]}, "run_times": ["a free atom's levels in PySCF, in r²SCAN and then Hartree–Fock, to choose its frozen core, 2 runs (1 atoms): 4 to 6 s each on 16 vCPUs (AMD EPYC).", "all-electron runs of a free atom in PySCF: a search of its configurations in r²SCAN, and then LDA, PBE0, ωB97M-V, Hartree–Fock, MP2 and CCSD(T), 2 runs (1 atoms): 96 to 128 s each on 16 vCPUs (AMD EPYC).", "all-electron runs of the pair at each distance in PySCF: a search of its configurations in r²SCAN, and then LDA, PBE0, ωB97M-V, Hartree–Fock, MP2 and CCSD(T) (2 atoms): 9,201 s on 32 vCPUs (Intel Xeon).", "a search of the pair's configurations, in all-electron Hartree–Fock in PySCF (2 atoms): 4,215 s on 16 vCPUs (AMD EPYC).", "all-electron runs of a free atom in PySCF, from each high-spin filling of its s and d orbitals: r²SCAN, LDA, PBE0, ωB97M-V, Hartree–Fock, MP2 and CCSD(T), 2 runs (1 atoms): 70 to 650 s each on 16 vCPUs (AMD EPYC, Intel Xeon).", "all-electron runs of the pair in PySCF, in each method, from its free atoms' Hartree–Fock orbitals (2 atoms): 1,706 s on 16 vCPUs (AMD EPYC).", "all-electron r²SCAN single points without spin in PySCF, of the pair and its atoms (2 atoms): 204 s on 16 vCPUs (AMD EPYC)."]}